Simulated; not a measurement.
{"formula": "FeV2O4", "space_group": "I4_1/a", "property": "relaxed structure and formation energy", "method": {"name": "r²SCAN+U (U = 2.5 eV on Fe and 1 eV on V)", "program": "dft", "known_error": "On oxides and halides with a U in our tests, it missed measured formation enthalpies by 0.03 eV per atom and volumes by 1% on average. Its competing phases and elements may have used any of our builds. Put on one zero, their energies agreed within 0.13 meV per atom in nine of ten, but about one magnetic run in fifty ended in another state."}, "notes": ["A learned potential took the relaxation's first steps, and DFT finished it. No distortion of lower symmetry was looked for, except any that an order of spins or orbitals brings, so the crystal may be unstable against one.", "The hull is built from a list of measured and predicted phases of these elements, in the same method. Most of those were relaxed by a learned potential and then loosely by DFT, which in a few left the potential's cell as it was.", "The energies of the metals with a U, and of O₂, F₂ and Cl₂, each have a shift that is fitted to measured formation enthalpies.", "The formation energy is relative to Fe's fitted energy, V's fitted energy and O₂'s fitted energy.", "A non-collinear magnetic order, of which none was calculated, may be lower.", "In our tests on oxides, the gap in r²SCAN with a U missed measured ones by 0.5 eV on average, and was about as often too wide as too narrow.", "r²SCAN+U can choose the wrong magnetic order, or give one to a crystal that really has none.", "With a U, an order of the d orbitals can distort a crystal far more than it really does."], "caution": "Some of these results are doubtful; see the notes after them.", "values": {"formation_energy_eV_per_atom": -2.245, "energy_above_hull_meV_per_atom": 0, "band_gap_eV": 1.05, "gap_is_direct": false, "least_direct_gap_eV": 1.12, "density_g_per_cm3": 4.83, "volume_Å3_per_atom": 10.88, "magnetic_order": "ferrimagnetic", "kind_of_order_is_decided_in_this_method": true, "net_moment_μB_per_formula_unit": 0.0, "dimensions_of_bonding": 3, "is_polar": false, "nearest_neighbours_Å": {"V–O": 2.0, "Fe–O": 2.01}, "neighbours": {"Fe": "4 O at 2.01 Å [FeO₄ tetrahedron]", "V": "6 O (2 at 2.00, 2 at 2.01 and 2 at 2.07 Å) [VO₆ octahedron, angles 83 to 97°]", "O": "3 V (1 at 2.00, 1 at 2.01 and 1 at 2.07 Å) and 1 Fe at 2.01 Å"}, "shortest_distances_of_other_pairs_Å": {"V–V": 3.0, "Fe–V": 3.51, "Fe–Fe": 3.67}, "lowest_mixture_of_other_formulas": [{"formula": "V2O3", "space_group": "C2/c", "share_of_atoms": 0.571, "formation_energy_eV_per_atom": -2.517, "structure_is_from": "the Materials Project"}, {"formula": "Fe2VO4", "space_group": "Imma", "share_of_atoms": 0.4, "formation_energy_eV_per_atom": -1.942, "structure_is_from": "the Materials Project"}, {"formula": "Fe", "share_of_atoms": 0.029}], "energy_above_that_mixture_meV_per_atom": -31}, "measured": ["Measured at an unlisted temperature, in space group Fd-3m: a = 8.453 Å (Reuter et al., Zeitschrift für anorganische und allgemeine Chemie, 1969; COD 9012329). The relaxed volume is 0.9% larger. The relaxed crystal is less symmetric than the measured one: its atoms are displaced by up to 0.05 Å.", "Measured on FeV2O4 (spinel, Fd-3m): density 4.89 g/cm³ (X-ray density).", "Measured on FeV2O4 (spinel, Fd-3m): saturation moment per atom 0.151 μB (4 K).", "Measured on V2FeO4 (Fd-3m): volume 10.79 Å³/atom (diffraction)."], "structure": {"origin_choice": 2, "cell": {"a": 5.997, "c": 8.474}, "sites": [["Fe", "4a", 0, 0.25, 0.125], ["V", "8d", 0, 0, 0.5], ["O", "16f", 0.0079, 0.0209, 0.7363]], "relaxed_in": "r²SCAN+U (U = 2.5 eV on Fe and 1 eV on V)", "before_relaxation": {"source": "a measured one from the Crystallography Open Database", "space_group": "Fd-3m", "origin_choice": 2, "cell": {"a": 8.453}, "sites": [["Fe", "8a", 0.125, 0.125, 0.125], ["V", "16d", 0.5, 0.5, 0.5], ["O", "32e", 0.261, 0.261, 0.261]]}}, "notes_on_the_results": {"notes": ["The crystal's structure is within 0.1 Å of space group Fd-3m.", "The crystal's relaxation began in space group Fd-3m with 14 atoms in the primitive cell, and didn't keep that symmetry.", "Through its 4 O, Fe shares corners with 12 V. Through its 6 O, V shares edges with 6 V, and corners with 6 Fe.", "Another structure of this formula, one from the Materials Project in space group Fddd, lies 3 meV per atom below the crystal, which counts as a tie, and has nearly the same volume.", "The lowest calculated mixture of competing phases rests on the fitted energy of Fe, with which that metal's compounds are usually off by 0.1 eV for each of its atoms, and seldom by over 0.3. Alloys and other metal-rich compounds of Fe are left out in r²SCAN+U, and one of them might lower the mixture.", "Occupations of the d shells' natural orbitals, out of 1 for each spin, with U = 2.5 eV on Fe and 1 eV on V: Fe, majority 1.00, 0.99 × 4 and minority 0.97, 0.10 × 2, 0.07, 0.04; V, majority 0.98, 0.96, 0.27, 0.23, 0.17 and minority 0.23, 0.20, 0.10, 0.08, 0.07.", "The electrons with a U may settle in several states, and this is the lowest that a search found in this cell. The orbitals with a U have less symmetry than the starting structure, and the atoms were free to follow.", "The band gap is indirect, from a point near k = (0.25, 0.68, 0) to a point near k = (0, 0, 0.76). Both edges of the gap belong to the spin of the negative moments. The least direct gap within one spin lies at a point near k = (0.14, 0.1, 0.81). Here k is in the reciprocal axes of the conventional cell."]}, "run_times": {"relaxation_and_ground_state": ["r²SCAN+U single point, 3 runs (14 atoms, 4×4×4 k-mesh, spin-polarised): 24 s to 5.8 min each on 4 vCPUs, summing to 9.8 min.", "r²SCAN+U search for the lowest filling of the orbitals, 3 runs (14 atoms, spin-polarised, light settings): from 10 s (3×3×3 k-mesh) to 5.4 min (16 k-points) on 4 vCPUs, summing to 9.4 min.", "r²SCAN+U single point, 17 runs (14 atoms): from 10 s (60 k-points, spin-polarised, light settings) to 44 s (4×4×4 k-mesh, spin-polarised, light settings) on 4 vCPUs, summing to 6.8 min.", "r²SCAN+U single point, 2 runs (28 atoms, 32 k-points, spin-polarised, light settings): 11 to 13 s each on 16 vCPUs (AMD EPYC).", "r²SCAN+U relaxation, 6 runs (14 atoms, spin-polarised): from 16 s (5×5×5 k-mesh, 8 steps) to 41 s (294 k-points, 2 steps) on 16 vCPUs, summing to 2.6 min.", "r²SCAN+U single point with band energies, 3 runs (14 atoms, 7×7×7 k-mesh, spin-polarised): from 20 s (bands at 45 k-points) to 30 s (bands at 230 k-points) on 16 vCPUs, summing to 72 s.", "Together these used 2.9 vCPU-hours."]}}